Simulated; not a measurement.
{"formula": "LiMnHP2O7", "space_group": "P-1", "property": "electric field gradients and quadrupole couplings", "method": {"name": "r²SCAN+U (U = 1.7 eV on Mn)", "program": "dft", "known_error": "In our tests on 74 crystals, none a known magnet or with a U, 83 quadrupole couplings lay typically 10% from the measured ones, but small ones can be far off, and in four salts with nearly degenerate d orbitals Fe's Mössbauer splittings were mostly 1.6 to 3 times too large."}, "notes": ["The gradients are for atoms at rest. Vzz is the tensor's principal value of largest size. A coupling is the size of eQVzz/h, for the isotope's tabulated quadrupole moment Q (Stone, IAEA, INDC(NDS)-0833, 2021). A site's number counts its element's sites in the structure's order.", "The gradients are those of the magnetic state, whose order, uneven filling of the orbitals or slight distortion can give a site a gradient or an asymmetry that the structure's symmetry forbids. Where it makes a site's atoms differ, the largest is given. An NQR line leaves out the hyperfine field of that order, which would split it.", "Our tests had no ²H. Where water or a CH₃, NH₃ or NH₄ group turns, a measured coupling is an average, and can be far smaller.", "The remaining notes are on the crystal's structure and ground state.", "In our tests on oxides of divalent Mn or Ni, the gap in r²SCAN with a U was mostly too narrow, by up to 1.8 eV.", "r²SCAN+U can choose the wrong magnetic order, or give one to a crystal that really has none."], "caution": "Some of these results are doubtful; see the notes after them.", "values": {"sites": {"Li": {"Vzz_1e21_V_per_m2": -0.137, "asymmetry": 0.33, "isotope": "7Li", "quadrupole_coupling_size_MHz": 0.133, "highest_NQR_line_MHz": 0.068}, "Mn": {"Vzz_1e21_V_per_m2": -3.6, "asymmetry": 0.81, "Vzz_axis": "towards a neighbouring O", "isotope": "55Mn", "quadrupole_coupling_size_MHz": 28.8, "highest_NQR_line_MHz": 7.85}, "H": {"Vzz_1e21_V_per_m2": 2.04, "asymmetry": 0.16, "isotope": "2H", "quadrupole_coupling_size_MHz": 0.141, "highest_NQR_line_MHz": 0.111}, "P1": {"Vzz_1e21_V_per_m2": -3.93, "asymmetry": 0.86}, "P2": {"Vzz_1e21_V_per_m2": 7.95, "asymmetry": 0.29}, "O1": {"Vzz_1e21_V_per_m2": 8.11, "asymmetry": 0.66, "isotope": "17O", "quadrupole_coupling_size_MHz": 5.02, "highest_NQR_line_MHz": 1.4}, "O2": {"Vzz_1e21_V_per_m2": 8.26, "asymmetry": 0.29, "isotope": "17O", "quadrupole_coupling_size_MHz": 5.11, "highest_NQR_line_MHz": 1.51}, "O3": {"Vzz_1e21_V_per_m2": 9.05, "asymmetry": 0.47, "isotope": "17O", "quadrupole_coupling_size_MHz": 5.6, "highest_NQR_line_MHz": 1.62}, "O4": {"Vzz_1e21_V_per_m2": 8.79, "asymmetry": 0.23, "isotope": "17O", "quadrupole_coupling_size_MHz": 5.44, "highest_NQR_line_MHz": 1.62}, "O5": {"Vzz_1e21_V_per_m2": 13.1, "asymmetry": 0.43, "isotope": "17O", "quadrupole_coupling_size_MHz": 8.1, "highest_NQR_line_MHz": 2.35}, "O6": {"Vzz_1e21_V_per_m2": 11.0, "asymmetry": 0.79, "isotope": "17O", "quadrupole_coupling_size_MHz": 6.84, "highest_NQR_line_MHz": 1.87}, "O7": {"Vzz_1e21_V_per_m2": 8.88, "asymmetry": 0.26, "isotope": "17O", "quadrupole_coupling_size_MHz": 5.49, "highest_NQR_line_MHz": 1.63}}}, "structure": {"cell": {"a": 6.496, "b": 6.462, "c": 6.577, "alpha": 88.19, "beta": 69.4, "gamma": 82.95}, "sites": [["Li", "2i", 0.2266, 0.3938, 0.343], ["Mn", "2i", 0.1046, 0.1526, 0.7757], ["H", "2i", 0.347, 0.6599, 0.9957], ["P", "2i", 0.227, 0.6577, 0.7296], ["P", "2i", 0.36, 0.892, 0.3157], ["O", "2i", 0.0537, 0.8251, 0.8629], ["O", "2i", 0.1283, 0.481, 0.6649], ["O", "2i", 0.2284, 0.0953, 0.4219], ["O", "2i", 0.2314, 0.7639, 0.2199], ["O", "2i", 0.3889, 0.7477, 0.5163], ["O", "2i", 0.3915, 0.5809, 0.8508], ["O", "2i", 0.4054, 0.0957, 0.8287]], "relaxed_in": "r²SCAN+U (U = 1.7 eV on Mn)", "starting_structure": "a calculated one from the Materials Project"}, "ground_state": {"method": "r²SCAN+U", "program": "dft", "energy_above_hull_meV_per_atom": 26, "magnetic_order": "antiferromagnetic"}, "notes_on_the_results": {"notes": ["By Löwdin's projections, Mn's d orbitals hold 5.19 electrons, and dxy + dx²−y² − (dxz + dyz)/2 − dz² is −0.02, with z along the axis of Vzz. These counts move charge from anions to cations, so they compare only between sites with like neighbours, and to about 0.03 electron. A positive imbalance makes Vzz more positive, but uneven p orbitals, which aren't counted, often outweigh it.", "Where the asymmetry is near 1, Vzz's sign and axis say little."]}, "run_times": {"this_property": ["r²SCAN+U single point with electric field gradients (48 atoms, 90 k-points, spin-polarised): 69 s on 16 vCPUs (Intel Xeon).", "r²SCAN+U single point (48 atoms, 90 k-points, spin-polarised): 2.3 min on 16 vCPUs (Intel Xeon).", "Together these used 55 vCPU-minutes."]}}